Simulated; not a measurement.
{"material": "amorphous Nb₄₀Ti₃₄La₂₆ oxide", "family": "optical oxide films and glasses", "design": {"base": "Nb", "second": "La", "second_percent": 26, "third": "Ti", "third_percent": 34, "fourth": null, "fourth_percent": 0}, "nominal_atomic_percent": {"La": 8.47, "Nb": 13.03, "O": 67.43, "Ti": 11.07}, "method": "One cell of this glass, which learned potentials quenched from the melt and DFT then relaxed. One cell's values scatter about the glass's. Springs kept the hot anions from pairing. So fast a quench leaves more disorder than a real glass has, and the composition may really crystallise or unmix. VASP then calculated the cells in r²SCAN+rVV10 at one k-point, without spin. A cell counts as relaxed if no force is over 0.15 eV/Å. A learned potential proposes how the ions follow a strain or a field, and directions in which it slides are pinned. That can leave one cell's modulus a fifth too high. The moduli are Voigt's averages, an upper bound. Neighbours are counted within 1.32 times the cation's usual distance to its three nearest anions, and their means are over the cations. The mean bond length averages each kind of bond's median. The formation energy is from the elements' crystals and molecules, whose runs had their own cutoff and k-meshes, with no correction. The electrons' responses are plain r²SCAN's. The spectrum is of independent electrons on a finer mesh, with the empty bands raised by HSE06's shift. Tauc's line is fitted where α is 30,000 to 200,000 per cm, and no gap is given where it ends well below the cells' lowest transitions. The index is at 633 nm, from ε∞ in a finite field, with that spectrum's dispersion.", "check_against_measurements": {"summary": "Against measurements on dense films and bulk glasses of oxides and oxynitrides, this method's mean error, and its root-mean-square error in a change, were: density 1% low and 5% (45 cases); Young's modulus 18% low and 21% (29 cases); index 1% high and 3% (34 cases); dielectric constant κ 3% low and 37% (76 cases); Tauc gap 13% low and 23% (31 cases, and 1 with no value). Over amorphous materials of all sorts, they were 1% high and 2% for 50 bond lengths, and 1% high and 13% for 53 coordination numbers. No formation energy or thermal conductivity was compared.", "properties": {"density": {"bar": "met", "least_change_taken_as_resolved": "12%"}, "Young's modulus": {"bar": "missed, with an error in a change of 21% (23% among films), against a bar of 11% and 64% for predicting no change", "least_change_taken_as_resolved": "26%"}, "refractive index": {"bar": "missed, with an error in a change of 4.1% among films, against a bar of 3.5% and 19% for predicting no change", "least_change_taken_as_resolved": "7%"}, "dielectric constant κ": {"bar": "missed, with an error in a change of 37% (45% among films), against a bar of 15% and 90% for predicting no change", "least_change_taken_as_resolved": "57%"}, "Tauc gap": {"bar": "missed, with an error in a change of 23%, against a bar of 9% and 39% for predicting no change", "least_change_taken_as_resolved": "26%"}, "mean bond length": {"bar": "missed, with an error in a change of 2.7% among films, against a bar of 2% and 22% for predicting no change", "least_change_taken_as_resolved": "4%"}, "mean coordination number": {"bar": "missed, with an error in a change of 13% (15% among films), against a bar of 10% and 69% for predicting no change", "least_change_taken_as_resolved": "17%"}}}, "atoms_in_the_cell": {"La": 9, "Nb": 13, "O": 68, "Ti": 11}, "density_g_per_cm3": 5.131, "youngs_modulus_gpa": 98.043, "mean_coordination": 6.545, "mean_bond_length_angstrom": 2.16, "formation_energy_ev_per_atom": -3.294, "static_dielectric_constant": 26.598, "refractive_index": 2.233, "tauc_gap_ev": 4.283, "bulk_modulus_gpa": 102.247, "shear_modulus_gpa": 36.578, "electronic_dielectric_constant": 4.754, "hse06_gap_between_levels_at_gamma_ev": 4.165, "failures": [], "structure_from_the_learned_potential": {"cubic_cell_side_angstrom": 10.989, "positions_angstrom": {"La": [[2.61, 9.102, 1.224], [4.575, 9.827, 8.657], [1.515, 6.706, 7.953], [7.563, 0.998, 5.552], [4.825, 6.94, 3.893], [8.141, 5.229, 10.368], [2.075, 4.407, 5.024], [8.403, 0.536, 9.837], [2.958, 2.499, 1.367]], "Nb": [[4.793, 6.551, 7.424], [7.542, 2.17, 1.843], [8.134, 9.46, 3.151], [9.923, 8.59, 0.528], [6.474, 3.392, 7.786], [1.01, 10.808, 4.003], [6.53, 8.46, 0.116], [6.94, 8.406, 6.186], [8.377, 4.719, 3.8], [0.197, 2.91, 9.887], [4.079, 6.227, 10.957], [5.333, 0.085, 2.392], [0.622, 10.342, 8.958]], "O": [[10.332, 5.036, 0.773], [4.071, 0.378, 6.923], [10.206, 0.164, 3.067], [4.524, 8.579, 5.683], [1.052, 4.675, 9.694], [9.427, 3.143, 10.128], [2.166, 9.848, 9.771], [0.204, 5.082, 6.66], [7.19, 5.834, 3.111], [9.698, 0.054, 7.645], [6.019, 8.038, 7.919], [3.821, 4.411, 0.155], [0.434, 7.414, 1.41], [2.368, 2.396, 10.045], [10.881, 10.635, 5.545], [2.625, 10.863, 5.055], [1.553, 3.948, 2.776], [9.085, 1.399, 1.016], [5.994, 6.472, 10.743], [1.232, 9.11, 3.379], [4.626, 8.529, 10.75], [5.101, 2.145, 2.461], [6.557, 0.932, 0.801], [8.554, 4.973, 5.598], [4.455, 4.551, 3.808], [2.759, 3.132, 7.394], [8.608, 9.838, 1.069], [1.073, 1.9, 5.408], [3.54, 2.454, 4.973], [4.267, 9.701, 3.273], [10.706, 7.815, 5.247], [7.452, 0.321, 3.108], [8.365, 4.247, 8.11], [6.129, 6.61, 5.894], [7.343, 1.735, 8.047], [0.343, 9.973, 0.91], [10.564, 7.028, 9.93], [8.59, 8.15, 7.041], [10.946, 0.887, 10.058], [0.425, 8.86, 7.673], [3.62, 5.488, 8.831], [0.44, 2.559, 0.947], [9.453, 2.444, 5.912], [2.304, 6.984, 10.533], [7.277, 3.68, 0.871], [10.228, 5.508, 3.399], [6.338, 9.24, 1.837], [9.525, 8.283, 2.733], [6.843, 8.374, 4.124], [3.974, 0.156, 1.112], [5.399, 0.671, 4.387], [6.791, 9.731, 9.819], [8.576, 9.774, 5.045], [1.806, 6.548, 3.869], [3.503, 7.88, 8.093], [1.376, 0.578, 7.668], [6.002, 3.064, 6.044], [3.462, 5.99, 6.177], [5.045, 2.88, 8.95], [9.949, 9.514, 9.836], [1.577, 0.772, 2.416], [6.31, 10.193, 6.463], [8.258, 7.461, 0.201], [3.843, 6.86, 1.687], [9.348, 3.178, 2.829], [10.862, 2.742, 7.969], [7.134, 3.036, 3.748], [6.054, 5.246, 8.193]], "Ti": [[0.64, 6.141, 10.964], [10.056, 9.066, 6.332], [4.413, 10.301, 5.271], [0.27, 7.252, 3.53], [10.841, 4.005, 2.181], [10.808, 0.703, 1.436], [3.361, 3.589, 9.078], [9.694, 4.077, 6.848], [5.132, 2.986, 4.188], [10.752, 1.291, 6.705], [2.712, 1.519, 6.391]]}}, "structure_relaxed_by_dft": {"cubic_cell_side_angstrom": 10.964, "positions_angstrom": {"La": [[2.588, 9.14, 1.249], [4.586, 9.784, 8.648], [1.535, 6.697, 7.887], [7.562, 0.947, 5.537], [4.701, 6.899, 3.919], [8.076, 5.21, 10.266], [2.079, 4.361, 5.027], [8.393, 0.534, 9.812], [2.968, 2.529, 1.387]], "Nb": [[4.823, 6.513, 7.432], [7.481, 2.182, 1.834], [8.016, 9.367, 3.112], [9.911, 8.521, 0.514], [6.455, 3.351, 7.768], [1.03, 10.871, 4.015], [6.606, 8.502, 0.131], [6.949, 8.361, 6.152], [8.344, 4.719, 3.776], [0.207, 2.918, 9.858], [4.097, 6.269, 10.948], [5.31, 0.079, 2.381], [0.61, 10.316, 8.946]], "O": [[10.363, 5.039, 0.721], [4.109, 0.423, 6.943], [10.248, 0.384, 3.137], [4.452, 8.539, 5.699], [1.077, 4.698, 9.607], [9.41, 3.16, 10.118], [2.141, 9.845, 9.799], [0.234, 5.044, 6.609], [7.161, 5.82, 3.066], [9.672, 0.043, 7.616], [6.028, 8.001, 7.893], [3.793, 4.461, 0.207], [0.46, 7.397, 1.411], [2.342, 2.425, 10.055], [10.818, 10.591, 5.526], [2.608, 10.799, 5.148], [1.553, 3.929, 2.783], [9.046, 1.342, 1.02], [6.008, 6.517, 10.739], [1.186, 9.135, 3.402], [4.671, 8.577, 10.757], [5.164, 2.147, 2.432], [6.552, 0.857, 0.81], [8.534, 4.974, 5.577], [4.433, 4.51, 3.807], [2.744, 3.128, 7.379], [8.386, 9.671, 0.988], [1.067, 1.837, 5.345], [3.517, 2.413, 4.945], [4.192, 9.699, 3.289], [10.678, 7.765, 5.252], [7.464, 0.256, 3.109], [8.358, 4.176, 8.068], [6.119, 6.566, 5.883], [7.312, 1.693, 8.004], [0.211, 9.978, 0.975], [10.587, 7.08, 9.914], [8.577, 8.096, 7.056], [10.938, 0.913, 10.026], [0.446, 8.845, 7.655], [3.665, 5.477, 8.84], [0.442, 2.582, 0.95], [9.441, 2.43, 5.862], [2.327, 7.017, 10.494], [7.199, 3.622, 0.786], [10.21, 5.512, 3.381], [6.23, 9.187, 1.899], [9.511, 8.3, 2.702], [6.756, 8.301, 4.122], [3.969, 0.192, 1.108], [5.387, 0.676, 4.362], [6.797, 9.712, 9.733], [8.512, 9.658, 5.047], [1.835, 6.554, 3.878], [3.518, 7.833, 8.099], [1.378, 0.583, 7.649], [5.981, 3.058, 6.021], [3.468, 5.942, 6.192], [5.02, 2.893, 8.951], [9.922, 9.511, 9.815], [1.658, 0.727, 2.383], [6.266, 10.135, 6.412], [8.289, 7.388, 0.148], [3.823, 6.914, 1.693], [9.275, 3.226, 2.713], [10.832, 2.732, 7.94], [7.132, 3.011, 3.741], [6.106, 5.219, 8.218]], "Ti": [[0.699, 6.152, 10.91], [10.022, 9.029, 6.322], [4.396, 10.25, 5.251], [0.303, 7.283, 3.539], [10.814, 4.06, 2.176], [10.782, 0.782, 1.454], [3.332, 3.605, 9.059], [9.682, 4.057, 6.8], [5.124, 2.947, 4.202], [10.733, 1.273, 6.671], [2.727, 1.48, 6.415]]}}, "run_times": ["melt and quench on the learned potential PET-MAD-S 1.6 (with VASP's single points, to correct its pressure), 6 runs (101 to 104 atoms): 6,020 to 7,643 s each on 4 vCPUs (AMD EPYC, Intel Xeon).", "r²SCAN+rVV10 relaxation in VASP, 6 runs (101 to 104 atoms): 490 to 1,703 s each on 16 vCPUs (AMD EPYC, Intel Xeon).", "r²SCAN response to a field in VASP, 4 runs (101 to 104 atoms): 2,447 to 5,023 s each on 16 vCPUs (AMD EPYC, Intel Xeon).", "r²SCAN+rVV10 force constants in VASP, 4 runs (101 to 104 atoms): 728 to 1,877 s each on 16 vCPUs (AMD EPYC, Intel Xeon).", "r²SCAN+rVV10 elastic constants in VASP, 6 runs (101 to 104 atoms): 1,344 to 1,886 s each on 16 vCPUs (AMD EPYC, Intel Xeon).", "HSE06 levels in VASP, 4 runs (101 to 104 atoms): 437 to 588 s each on 16 vCPUs (AMD EPYC, Intel Xeon).", "r²SCAN optical spectrum in VASP, 4 runs (101 to 104 atoms): 830 to 1,570 s each on 16 vCPUs (AMD EPYC, Intel Xeon).", "r²SCAN response to a field in VASP (again, by damped steps, as the Born charges had missed their sum rule), 2 runs (101 to 102 atoms): 3,202 to 7,106 s each on 16 vCPUs (AMD EPYC, Intel Xeon)."]}